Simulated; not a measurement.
{"film": "amorphous Ga–Zn oxide (Ga:Zn = 2:1)", "defect": "one added H", "method": "Plane-wave PAW DFT in VASP 6.6.1, with the potentials In_d, Ga_d_GW, Zn, O and H, at 450 eV, in a periodic amorphous cell of about 72 metal atoms, made self-consistent at the one k-point (¼, ¼, ¼). Each run begins with a rough one in PBEsol, which in a charged cell gives a BRMIX warning, as it starts from neutral atoms. Every run is a single point at a structure that r²SCAN relaxed in our DFT code, in a cell that a learned potential had quenched. A defect's structure is a minimum from a search about one site. It needn't be the lowest there, nor its charge the stable one. The cell has one defect for about 100 O, and a uniform background cancels any charge. Its O are matched to the perfect film's by the least movement, which also names any vacant site, and a distance from the defect is from the nearest of that site and its H. r²SCAN and LAK are meta-GGAs, and HSE06 is a screened hybrid. A shift is a core electron's binding energy, as XPS sees it, less its element's mean in the perfect cell. An initial-state shift has no hole, and is that of the depth of r²SCAN's 1s level, for the metals too. A shift with the hole comes from the cost in total energy of taking an electron from one atom's O 1s, In 3d, Ga 2p or Zn 2p shell and out of the cell, while the valence electrons relax, without spin, and the atoms and the other core electrons are held. That cost less the 1s level's depth is set against its mean over eight O, or two atoms of that metal, drawn at random from the perfect cell, and the difference is added to the initial-state shift. A defect's cell is aligned with the perfect one on the levels of the half of the atoms that lie furthest from the defect. The atoms described are any hydroxyl's O, the nearest metal to any H on metal and, where electrons are trapped, the nearby metal or pair of metals whose spheres gain most s electrons in r²SCAN. Beside an H, those must also match the metals that hold the electrons in our DFT code. If that leaves no O or no metal, the most changed one is added, which is that within 4 Å whose 1s level the defect moves most, up or down. In, Ga and Zn count as bonded to O within 2.65, 2.35 and 2.5 Å, and to H within 2.45, 2.2 and 2.25, and H to O within 1.3.", "film's_making": "The film is modelled by 8 cubic, periodic and stoichiometric cells of 168 atoms, with no surface and no hydrogen of their own. A learned potential cooled each from a melt, at 10 K/ps from 1,900 to 700 K, at no pressure. r²SCAN relaxed the cells to zero pressure, though a cube keeps a shear stress of about 1 GPa, and aged them: it put a vacancy (neutral, and +2) or a proton at each O, or a hydride beside each metal atom, relaxed, undid that and relaxed again, and kept any form that was over 0.04 eV lower with no O–O or metal–metal bond. A wider search can still find lower ones. A sputtered or ALD film isn't made so, and its structure may differ.", "known_errors": "An initial-state shift can have the wrong sign beside a defect: in our first 450 or so defects, r²SCAN's hole added 0.4 to 1.0 eV at a hydroxyl, and took 0.3 to 1.0 eV from a metal with trapped electrons, 0.2 ± 0.1 from a hydride's metal and 0.1 ± 0.2 from an O beside a vacancy. Beside a charged defect that was alone, with no free carriers, the shifts would be roughly 0.2 eV higher for each positive charge and lower for each negative one, which can be 100% of them, and that isn't added. The few drawn atoms leave the zero of the shifts with a hole unsure by about 0.04 eV, or 8% of a shift of 0.5 eV. In five defects' cells, a cutoff of 600 eV or four k-points moved r²SCAN's shifts by at most 0.01 eV, or 2% of their mean size. Between gases, such shifts were within about 5% of those of PySCF with all electrons, though each metal had only two or three gases. No larger cell was tried, and no second code has repeated a film.", "lab_check": "Against hydroxyls' measured O 1s shifts in eight crystalline hydroxides and oxyhydroxides, r²SCAN's were 14% (0.16 eV) off on average, mostly too small, which passes our bar of 25%. LAK's and HSE06's were 12% off. In amorphous InGaZnO₄, ZnGa₂O₄ and ZnAl₂O₄, seven separations of O 1s from a metal's line, less the same in that metal's own oxide, were 92% (0.23 eV) off in r²SCAN, which misses that bar, though the sources themselves scatter by 0.1 to 0.3 eV. The shifts of metal–metal bonds in GaSe and InSe had the right sign and were 33% too small, but are too few for a test. No shift at a vacancy or a hydride was checked.", "series": "XPS shifts: added H atoms in amorphous Ga–Zn oxide (Ga:Zn = 2:1)", "cell": {"name": "cell 2, site 126", "atoms_with_no_defect": "Ga48 Zn24 O96", "side_Å": 12.77, "film's_density_g/cm³": 5.08}, "charge": "−1", "hydrogen_is": "H on metal", "atoms_within_4_Å_of_the_defect_or_described_below,_by_their_numbers_in_this_cell,_xyz_in_Å": "H 168: 0.00 0.00 0.00; Zn 48: -0.95 -0.82 -1.17; Zn 63: 1.49 -0.22 1.00; Zn 53: 0.55 1.44 -1.14; O 82: 2.05 1.58 0.29; O 126: -0.03 -0.53 2.59; O 101: -0.06 0.36 -2.64; O 83: -0.57 2.08 1.75; O 140: 2.38 -1.67 -0.16; O 85: 0.00 -2.44 -1.63; O 135: -2.87 -0.34 -0.93; Ga 8: -0.72 -2.18 2.11; O 119: -1.52 -2.72 0.58; O 93: -0.61 3.09 -0.70; Ga 7: 1.84 -2.41 -1.74; Zn 71: 1.18 3.00 1.47; Ga 24: -0.91 1.18 3.29; O 128: 2.70 -1.00 2.40; Ga 34: -1.81 3.30 0.97; O 87: 1.91 2.73 -2.08", "about_this_form": ["This form came from a search for H on metal, which usually isn't the lowest at this charge: in r²SCAN a hydroxyl beside a metal–metal bond is often lower.", "The film doesn't go back once this defect is undone, so its changes include a lasting rearrangement."], "atoms": [{"line": "O 1s of atom 101", "is": "the most changed O within 4 Å", "neighbours_(and_how_many_O_each_metal_has)": "Zn at 1.95 Å (4 O), Zn at 1.98 Å (4 O), Zn at 2.09 Å (3 O), Zn at 2.09 Å (5 O)", "from_the_defect_Å": 2.67, "in_the_perfect_film": "Zn at 1.81 Å (4 O), Zn at 1.84 Å (4 O), Zn at 1.91 Å (5 O)", "moved_from_there_Å": 2.36, "initial-state_shift_in_r²SCAN_eV": -0.67, "of_which_the_change_from_the_perfect_film_eV": 0.56, "shift_with_the_hole_eV": {"r²SCAN": -1.07, "LAK": -1.1, "HSE06": -1.13}}, {"line": "Zn 2p of atom 48", "is": "the nearest metal to an H on metal", "neighbours": "O at 1.93, 1.99 and 2.09 Å; H at 1.72 Å; nearest metal Zn at 2.71 Å", "from_the_defect_Å": 1.72, "in_the_perfect_film": "O at 1.84, 1.93, 1.97 and 2.05 Å; nearest metal Ga at 2.90 Å", "moved_from_there_Å": 0.59, "initial-state_shift_in_r²SCAN_eV": 0.34, "of_which_the_change_from_the_perfect_film_eV": 0.77, "shift_with_the_hole_eV": {"r²SCAN": 0.07, "LAK": 0.03, "HSE06": 0.07}}], "other_atoms_within_4_Å": {"columns": "the atom (and its neighbours), its distance from the defect in Å, its initial-state shift in r²SCAN, and the change in that from the perfect film, in eV", "rows": ["Zn 63 (4 O and 1 H, was 5 O) 1.81 0.30 0.73", "Zn 53 (4 O and 1 H, was 4 O) 1.92 0.19 0.21", "O 82 (GaZn3) 2.60 -0.12 0.17", "O 126 (Ga2Zn2) 2.65 0.07 0.01", "O 83 (Ga2Zn) 2.78 -0.55 0.03", "O 140 (Ga2Zn) 2.92 -0.23 0.33", "O 85 (Ga2Zn) 2.93 -0.43 0.05", "O 135 (Ga2Zn) 3.03 0.23 0.04", "Ga 8 (4 O) 3.12 0.02 0.00", "O 119 (Ga3, was Ga3Zn) 3.17 -0.28 -0.34", "O 93 (Ga3Zn) 3.23 -0.25 0.24", "Ga 7 (4 O) 3.49 -0.27 0.04", "Zn 71 (4 O) 3.54 -0.13 0.12", "Ga 24 (5 O, was 4 O) 3.61 -0.16 0.02", "O 128 (GaZn3) 3.75 -0.58 0.04", "Ga 34 (6 O) 3.88 -0.09 0.22", "O 87 (Ga2Zn2, was GaZn2) 3.93 -0.01 0.49"]}, "initial-state_shifts_in_r²SCAN_of_the_cell's_96_O": {"mean_change_from_the_perfect_film_of_the_11_within_4_Å_eV": 0.15, "greatest_eV": {"here": 0.95, "at_the_same_sites_in_the_perfect_film": 0.93}, "number_over_+0.8_eV": {"here": 3, "at_the_same_sites_in_the_perfect_film": 3}}, "rough_addition_to_the_shifts_beside_the_defect_if_it_were_alone,_with_no_background_or_free_carriers,_as_a_point_charge_in_the_film's_calculated_static_permittivity_eV": -0.25, "mean_seconds_for_one_hole_on_16_vCPUs,_with_the_last_two_starting_from_r²SCAN's_orbitals": {"the start in PBEsol": 236, "r²SCAN": 333, "LAK": 350, "HSE06": 2730}, "run_times": ["r²SCAN ground state, with core levels and field gradients, in VASP, 2 runs (168 to 169 atoms): 438 to 451 s each on 16 vCPUs (AMD EPYC, Intel Xeon).", "single points with a core hole in r²SCAN, then LAK, then HSE06, in VASP, 2 runs (169 atoms): 3,570 to 3,729 s each on 16 vCPUs (AMD EPYC).", "LAK ground state, with core levels and field gradients, in VASP (169 atoms): 682 s on 16 vCPUs (Intel Xeon).", "HSE06 ground state, with core levels and field gradients, in VASP (169 atoms): 3,183 s on 16 vCPUs (Intel Xeon)."]}